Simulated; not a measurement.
{"material": "amorphous SiO₂/largely crystalline HfO₂ with an oxide layer of 75% Th and 25% Mo", "family": "dipole layers between amorphous silica and largely crystalline hafnia", "design": {"dopant": "Mo", "codopant": "Th", "share": 75}, "added_cations_1e14_per_cm2": {"Mo": 1.81, "Th": 5.44}, "method": "Learned potentials made this structure. NEP89 quenched the two films, and PET-MAD relaxed them, and then, with every mass set to 25 u, melted the middle of the stack at 5000 K, held it at 3200 K for 4.5 ps, cooled it to 1400 K in 9 ps and then to 100 K, and relaxed it. r²SCAN at 500 eV (PAW, Γ point, dipole correction) then relaxed it for up to 12 steps, towards 0.12 eV/Å. Atoms tagged 0 stayed where the potentials put them, and those tagged 2 moved as one body. The undoped stacks' and crystalline oxides' values were calculated beforehand in the DFT code, with the same PAW files. A threshold shift is the vacuum step of a blank, which is the same stack with a layer of HfO₂, less this stack's.", "check_against_measurements": "This method missed its check: for six elements, differences between mean shifts were 0.32 V off, where 0.25 was allowed and predicting no change gives 0.44. That supports a large change's direction, and not its size. The other quantities are unchecked. No measured shift was compared for Mo. No measured shift was compared for Th.", "limits": "There is no silicon channel, gate metal or fixed charge, and the layer was put at the interface by hand. The potentials have no explicit long-range electrostatics. PET-MAD's energies favour large dipoles more than r²SCAN's do, so it probably exaggerates differences between layers. The slab's free faces can set its gap. The melt's height is fixed by an assumed volume for each oxide, which the added thickness mostly repeats.", "note": "This is one small glass. Its step scatters from glass to glass by 0.6 to 1.2 V, depending on the layer, so only the mean of many is a prediction. A state's shares are as the DFT code divides it among the atoms, and another division would give other shares.", "zero_of_the_shifts": "The blank only adds HfO₂ to HfO₂, which should shift nothing, yet its vacuum step lies 0.26 ± 0.05 V from that of the stack with no layer, for an unknown cause. So the zero of these shifts is unsure by about that much, and those from the blank were mostly more negative than the measured ones.", "threshold_shift_of_all_cells_V": {"mean": -0.302, "standard_error": 0.068, "cells": 125, "mean_from_the_stack_with_no_layer": -0.033}, "r2SCAN": {"vacuum_step_hafnia_less_silica_eV": -1.369, "slab_gap_eV": 2.565, "highest_filled_state_shares": {"Si": 0.03, "O": 0.94, "Hf": 0.0, "Mo": 0.0, "Th": 0.03}, "lowest_empty_state_shares": {"Si": 0.0, "O": 0.39, "Hf": 0.02, "Mo": 0.56, "Th": 0.03}, "threshold_shift_V": -1.033, "largest_force_left_eV_per_angstrom": 0.565, "dopants": {"Mo": {"effective_coordination_number": 4.19, "oxygen_bond_angstrom": 1.809, "share_of_its_oxygens_on_Si": 0.1, "share_of_its_oxygens_on_Hf": 0.5}, "Th": {"effective_coordination_number": 6.25, "oxygen_bond_angstrom": 2.37, "share_of_its_oxygens_on_Si": 0.34, "share_of_its_oxygens_on_Hf": 0.5}}, "Si_O_Si_bridges": 42, "oxygens_on_one_Si": 11, "O_O_bonds": 0}, "structure_from_the_learned_potentials": {"cell_angstrom": [10.5, 10.5, 30.0], "elements": "Si O O O O O Si Si Si O O Si O O O O Si O Si O O Si Si O O O Si O O Si O O Si Si O Si O Si O O Si Si Si O O O O O Si O O O O O O O O O Si O O O Si O Si O Si O O O Si O Hf Hf Hf O O O O O O O O O O O O Hf Hf Hf O O Hf Hf Hf O Hf Hf O Hf Hf O O O O O Hf O O O Hf Hf O Hf O O O Hf O Hf O O O O O O O O Hf O O O O O O Hf Hf Hf O Hf O O O O O O O Mo Th O O Th O O O Mo O O Th O Th O O O Th Th O O O O", "tags": "11100010111010010101100000010100011110001100100101010010101101101001010122221122211221111112112221212121112211112111221221111222221221212221112211111111111111111111111111", "positions_angstrom": [[9.653, 5.099, 11.372], [9.075, 5.271, 9.885], [4.389, 10.14, 9.933], [1.648, 9.165, 5.64], [3.771, 7.743, 5.262], [7.476, 1.032, 5.903], [2.655, 1.704, 12.561], [8.667, 5.42, 8.316], [3.06, 5.861, 13.419], [3.404, 8.803, 12.184], [6.514, 4.169, 10.658], [5.131, 8.196, 6.049], [0.029, 9.042, 12.207], [7.151, 5.95, 8.196], [3.136, 3.356, 7.205], [6.61, 3.208, 13.278], [9.757, 3.975, 6.293], [9.827, 6.511, 12.144], [4.71, 3.02, 7.177], [4.05, 0.975, 12.859], [2.109, 4.327, 9.366], [0.182, 9.459, 6.256], [2.316, 7.725, 5.958], [6.136, 0.165, 7.925], [9.752, 8.157, 5.918], [8.655, 4.036, 7.482], [6.038, 0.501, 6.365], [1.87, 9.448, 10.22], [9.465, 2.635, 5.488], [2.074, 4.244, 10.99], [4.958, 1.707, 6.239], [1.26, 6.576, 5.539], [10.224, 6.617, 6.103], [3.399, 9.028, 10.621], [2.095, 2.225, 13.985], [6.068, 2.901, 9.973], [7.762, 2.649, 15.42], [5.891, 5.716, 7.207], [1.317, 1.88, 8.507], [0.708, 3.971, 7.011], [5.941, 10.478, 9.584], [2.965, 3.141, 15.004], [0.189, 0.71, 8.665], [9.818, 6.382, 7.675], [4.631, 6.1, 13.577], [0.458, 9.828, 7.832], [9.933, 0.17, 5.54], [6.421, 1.388, 10.289], [9.016, 1.282, 6.256], [2.743, 2.818, 11.402], [6.062, 6.858, 6.033], [10.313, 0.412, 10.212], [9.345, 1.273, 7.877], [4.539, 5.926, 8.099], [3.68, 7.594, 9.929], [2.402, 7.455, 7.568], [5.782, 9.307, 13.308], [9.585, 5.311, 5.365], [0.772, 10.078, 11.217], [2.767, 5.404, 11.87], [4.741, 8.423, 7.62], [3.876, 0.33, 15.656], [9.602, 7.913, 12.929], [5.104, 2.772, 8.721], [7.04, 9.641, 12.28], [5.697, 9.625, 5.542], [1.774, 3.389, 8.076], [0.518, 4.26, 11.351], [5.662, 4.224, 6.607], [2.39, 2.897, 16.507], [3.788, 7.325, 8.375], [6.787, 9.496, 10.634], [4.38, 4.551, 24.298], [7.88, 9.804, 24.317], [6.13, 1.887, 23.202], [7.88, 0.772, 22.924], [4.539, 2.998, 14.914], [2.056, 6.996, 14.039], [6.131, 8.509, 24.686], [4.381, 3.298, 22.714], [7.884, 8.553, 22.731], [8.027, 4.925, 17.703], [5.027, 4.44, 18.183], [6.128, 5.698, 24.731], [6.126, 0.453, 24.738], [6.178, 2.09, 21.018], [4.599, 7.075, 19.052], [9.428, 5.906, 18.895], [4.37, 8.382, 20.572], [3.882, 7.337, 17.162], [5.87, 6.742, 16.701], [4.38, 0.771, 22.916], [7.852, 3.296, 20.616], [9.664, 0.832, 19.32], [4.379, 9.805, 24.313], [0.879, 0.772, 22.917], [0.88, 4.553, 24.304], [3.194, 3.947, 18.119], [4.382, 8.551, 22.73], [9.042, 3.134, 17.034], [7.878, 4.551, 24.302], [9.771, 4.426, 20.25], [2.63, 0.455, 24.734], [2.655, 1.968, 21.153], [7.42, 9.337, 15.999], [6.156, 7.457, 21.157], [2.631, 7.141, 23.211], [9.626, 3.259, 24.677], [10.012, 7.18, 20.605], [5.094, 9.336, 17.768], [0.949, 3.217, 20.58], [0.734, 8.661, 20.578], [9.633, 8.512, 24.687], [6.328, 5.855, 18.563], [1.09, 10.187, 15.591], [2.5, 7.66, 21.035], [7.88, 6.027, 22.918], [9.629, 1.89, 23.206], [9.462, 9.802, 20.787], [9.631, 7.142, 23.212], [2.632, 5.7, 24.732], [0.894, 1.856, 19.082], [7.557, 5.508, 14.52], [7.842, 7.364, 19.045], [10.266, 7.114, 17.388], [2.631, 3.26, 24.669], [0.875, 3.299, 22.72], [9.631, 0.454, 24.738], [2.63, 1.888, 23.2], [7.879, 3.299, 22.717], [3.882, 1.958, 18.694], [9.63, 5.7, 24.732], [0.881, 6.024, 22.918], [6.274, 1.192, 16.97], [0.88, 8.55, 22.73], [7.602, 8.778, 20.548], [0.88, 9.806, 24.313], [6.13, 7.142, 23.21], [6.129, 3.257, 24.671], [4.383, 1.201, 20.451], [2.689, 5.71, 17.014], [7.049, 4.972, 20.205], [4.381, 6.024, 22.913], [2.63, 8.512, 24.684], [5.862, 9.908, 20.448], [9.616, 2.002, 21.08], [7.938, 10.027, 18.72], [6.627, 10.086, 17.435], [0.674, 5.75, 15.755], [1.542, 0.554, 12.255], [7.494, 0.557, 12.862], [6.147, 7.364, 14.529], [8.314, 2.397, 18.844], [9.882, 7.776, 14.535], [0.012, 4.464, 17.58], [8.025, 3.915, 14.021], [8.027, 8.348, 12.715], [0.458, 9.699, 18.723], [2.529, 0.384, 17.562], [2.212, 4.426, 19.722], [5.813, 1.27, 14.356], [4.246, 8.13, 15.317], [9.753, 4.062, 15.098], [3.301, 10.03, 19.876], [9.95, 9.28, 16.561], [2.832, 9.431, 14.206], [8.819, 4.136, 12.382], [2.45, 8.672, 17.256], [9.622, 1.069, 17.142], [2.516, 4.643, 14.457]]}, "structure_after_r2SCAN": {"cell_angstrom": [10.5, 10.5, 30.0], "elements": "Si O O O O O Si Si Si O O Si O O O O Si O Si O O Si Si O O O Si O O Si O O Si Si O Si O Si O O Si Si Si O O O O O Si O O O O O O O O O Si O O O Si O Si O Si O O O Si O Hf Hf Hf O O O O O O O O O O O O Hf Hf Hf O O Hf Hf Hf O Hf Hf O Hf Hf O O O O O Hf O O O Hf Hf O Hf O O O Hf O Hf O O O O O O O O Hf O O O O O O Hf Hf Hf O Hf O O O O O O O Mo Th O O Th O O O Mo O O Th O Th O O O Th Th O O O O", "tags": "11100010111010010101100000010100011110001100100101010010101101101001010122221122211221111112112221212121112211112111221221111222221221212221112211111111111111111111111111", "positions_angstrom": [[9.635, 5.036, 11.352], [9.098, 5.269, 9.865], [4.453, 10.154, 9.947], [1.648, 9.165, 5.64], [3.771, 7.743, 5.262], [7.476, 1.032, 5.903], [2.695, 1.73, 12.435], [8.667, 5.42, 8.316], [3.009, 5.916, 13.28], [3.423, 8.836, 12.172], [6.46, 4.293, 10.571], [5.131, 8.196, 6.049], [0.159, 8.972, 12.139], [7.151, 5.95, 8.196], [3.136, 3.356, 7.205], [6.444, 3.155, 13.136], [9.757, 3.975, 6.293], [9.813, 6.442, 12.147], [4.71, 3.02, 7.177], [4.104, 1.052, 12.728], [2.045, 4.387, 9.318], [0.182, 9.459, 6.256], [2.316, 7.725, 5.958], [6.136, 0.165, 7.925], [9.752, 8.157, 5.918], [8.655, 4.036, 7.482], [6.038, 0.501, 6.365], [1.936, 9.467, 10.137], [9.465, 2.635, 5.488], [2.044, 4.27, 10.93], [4.958, 1.707, 6.239], [1.26, 6.576, 5.539], [10.224, 6.617, 6.103], [3.451, 9.045, 10.608], [2.07, 2.267, 13.82], [6.044, 2.967, 9.981], [7.628, 2.661, 15.283], [5.891, 5.716, 7.207], [1.317, 1.88, 8.507], [0.708, 3.971, 7.011], [5.987, 10.542, 9.582], [2.901, 3.194, 14.85], [0.189, 0.71, 8.665], [9.818, 6.382, 7.675], [4.581, 6.114, 13.431], [0.458, 9.828, 7.832], [9.933, 0.17, 5.54], [6.433, 1.463, 10.297], [9.016, 1.282, 6.256], [2.766, 2.858, 11.286], [6.062, 6.858, 6.033], [10.303, 0.384, 10.201], [9.345, 1.273, 7.877], [4.539, 5.926, 8.099], [3.724, 7.604, 9.928], [2.402, 7.455, 7.568], [5.869, 9.393, 13.171], [9.585, 5.311, 5.365], [0.828, 10.057, 11.137], [2.704, 5.491, 11.731], [4.741, 8.423, 7.62], [3.636, 0.413, 15.453], [9.644, 7.898, 12.845], [5.104, 2.772, 8.721], [7.16, 9.755, 12.216], [5.697, 9.625, 5.542], [1.774, 3.389, 8.076], [0.504, 4.206, 11.359], [5.662, 4.224, 6.607], [2.231, 3.016, 16.321], [3.788, 7.325, 8.375], [6.915, 9.594, 10.571], [4.395, 4.751, 24.034], [7.895, 10.004, 24.053], [6.144, 2.087, 22.938], [7.895, 0.972, 22.66], [4.477, 3.035, 14.897], [1.991, 7.031, 13.91], [6.146, 8.709, 24.422], [4.396, 3.498, 22.45], [7.898, 8.753, 22.467], [7.931, 5.001, 17.341], [5.024, 4.426, 18.17], [6.142, 5.899, 24.467], [6.141, 0.653, 24.474], [6.18, 2.212, 20.755], [4.556, 7.141, 18.818], [9.277, 5.9, 18.621], [4.402, 8.492, 20.257], [3.776, 7.493, 16.931], [5.732, 6.734, 16.458], [4.395, 0.971, 22.652], [7.86, 3.414, 20.365], [9.664, 0.978, 19.1], [4.394, 10.006, 24.049], [0.894, 0.972, 22.653], [0.894, 4.753, 24.04], [3.165, 4.073, 17.872], [4.397, 8.751, 22.466], [8.998, 3.167, 16.757], [7.893, 4.751, 24.038], [9.806, 4.6, 20.071], [2.644, 0.655, 24.47], [2.675, 2.201, 20.898], [7.262, 9.351, 16.057], [6.206, 7.708, 20.889], [2.646, 7.341, 22.947], [9.641, 3.459, 24.413], [9.771, 7.459, 20.416], [4.814, 9.434, 17.477], [0.946, 3.396, 20.323], [0.716, 8.803, 20.334], [9.648, 8.712, 24.423], [6.26, 5.903, 18.253], [0.825, 10.303, 15.429], [2.52, 7.822, 20.751], [7.895, 6.227, 22.654], [9.644, 2.09, 22.942], [9.573, 10.009, 20.625], [9.646, 7.342, 22.948], [2.646, 5.9, 24.468], [0.902, 1.993, 18.887], [7.454, 5.538, 14.212], [7.761, 7.466, 18.641], [10.196, 7.171, 17.233], [2.646, 3.46, 24.405], [0.89, 3.499, 22.456], [9.646, 0.655, 24.474], [2.645, 2.088, 22.936], [7.894, 3.5, 22.453], [3.753, 2.083, 18.406], [9.644, 5.9, 24.468], [0.896, 6.224, 22.654], [6.175, 1.208, 17.077], [0.895, 8.75, 22.466], [7.871, 8.747, 20.196], [0.895, 10.006, 24.049], [6.145, 7.342, 22.946], [6.143, 3.457, 24.407], [4.311, 1.468, 20.159], [2.679, 5.8, 16.782], [7.331, 5.197, 19.855], [4.396, 6.224, 22.649], [2.645, 8.712, 24.42], [6.101, 9.928, 19.624], [9.594, 2.187, 20.834], [8.21, 10.012, 18.419], [6.447, 10.101, 17.565], [0.594, 5.787, 15.598], [1.584, 0.556, 12.158], [7.6, 0.633, 12.887], [6.07, 7.424, 14.346], [8.29, 2.508, 18.619], [9.872, 7.789, 14.453], [-0.087, 4.547, 17.4], [7.864, 3.893, 13.838], [8.127, 8.433, 12.576], [0.523, 9.82, 18.537], [2.382, 0.486, 17.329], [2.197, 4.598, 19.457], [5.718, 1.239, 14.334], [4.181, 8.252, 15.09], [9.652, 4.098, 14.899], [3.414, 10.212, 19.73], [9.719, 9.321, 16.466], [2.514, 9.422, 14.117], [8.736, 4.021, 12.229], [2.232, 8.699, 16.868], [9.685, 1.234, 16.947], [2.454, 4.68, 14.27]]}, "run_times": ["melt and quench of 2 cells with the learned potential PET-MAD, 64 runs (170 atoms): 2,316 to 6,025 s each on 4 vCPUs (AMD EPYC, Intel Xeon).", "r²SCAN relaxation, 127 runs (170 atoms): 137 to 1,621 s each on 16 vCPUs (AMD EPYC, Intel Xeon).", "HSE06 single point, 4 runs (170 atoms): 528 to 2,302 s each on 16 vCPUs (AMD EPYC, Intel Xeon)."]}